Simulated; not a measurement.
{"material": "amorphous SiO₂/largely crystalline HfO₂ with an oxide layer of 75% Ga and 25% Sm", "family": "dipole layers between amorphous silica and largely crystalline hafnia", "design": {"dopant": "Ga", "codopant": "Sm", "share": 25}, "added_cations_1e14_per_cm2": {"Ga": 5.44, "Sm": 1.81}, "method": "Learned potentials made this structure. NEP89 quenched the two films, and PET-MAD relaxed them, and then, with every mass set to 25 u, melted the middle of the stack at 5000 K, held it at 3200 K for 4.5 ps, cooled it to 1400 K in 9 ps and then to 100 K, and relaxed it. r²SCAN in our DFT code at 500 eV (PAW, Γ point, dipole correction) then relaxed it for up to 12 steps, towards 0.12 eV/Å. Atoms tagged 0 stayed where the potentials put them, and those tagged 2 moved as one body. The undoped stacks' and crystalline oxides' values were calculated beforehand in our DFT code, with the same PAW files. A threshold shift is the vacuum step of a blank, which is the same stack with a layer of HfO₂, less this stack's. The learned potential is poor for open 4f shells, so it melted Y in place of Sm, and only the DFT relaxation tells the two apart. There Sm is trivalent, with its 4f electrons held in the core, so their levels are left out of the gap.", "check_against_measurements": "This method missed its check: for six elements, differences between mean shifts were 0.32 V off, where 0.25 was allowed and predicting no change gives 0.44. That supports a large change's direction, and not its size. The other quantities are unchecked. No measured shift was compared for Ga. No measured shift was compared for Sm.", "limits": "There is no silicon channel, gate metal or fixed charge, and the layer was put at the interface by hand. The potentials have no explicit long-range electrostatics. PET-MAD's energies favour large dipoles more than r²SCAN's do, so it probably exaggerates differences between layers. The slab's free faces can set its gap. The melt's height is fixed by an assumed volume for each oxide, which the added thickness mostly repeats.", "note": "This is one small glass. Its step scatters from glass to glass by 0.6 to 1.2 V, depending on the layer, so only the mean of many is a prediction. A state's shares are as our DFT code divides it among the atoms, and another division would give other shares.", "caution": "Some of these results are doubtful; see the notes after them.", "zero_of_the_shifts": "The blank only adds HfO₂ to HfO₂, which should shift nothing, yet its vacuum step lies 0.26 ± 0.05 V from that of the stack with no layer, for an unknown cause. So the zero of these shifts is unsure by about that much, and those from the blank were mostly more negative than the measured ones. This layer's mean shift is negative from the blank and positive from the stack with no layer, so the calculation doesn't show which way it moves a threshold.", "threshold_shift_of_all_cells_V": {"mean": -0.118, "standard_error": 0.086, "cells": 127, "mean_from_the_stack_with_no_layer": 0.145}, "r2SCAN": {"vacuum_step_hafnia_less_silica_eV": -2.019, "slab_gap_eV": 4.406, "highest_filled_state_shares": {"Si": 0.01, "O": 0.94, "Hf": 0.03, "Sm": 0.0, "Ga": 0.01}, "lowest_empty_state_shares": {"Si": 0.0, "O": 0.41, "Hf": 0.57, "Sm": 0.01, "Ga": 0.01}, "threshold_shift_V": -0.286, "largest_force_left_eV_per_angstrom": 0.116, "dopants": {"Ga": {"effective_coordination_number": 4.28, "oxygen_bond_angstrom": 1.855, "share_of_its_oxygens_on_Si": 0.41, "share_of_its_oxygens_on_Hf": 0.64}, "Sm": {"effective_coordination_number": 5.86, "oxygen_bond_angstrom": 2.375, "share_of_its_oxygens_on_Si": 0.5, "share_of_its_oxygens_on_Hf": 0.75}}, "Si_O_Si_bridges": 40, "oxygens_on_one_Si": 16, "O_O_bonds": 0}, "structure_from_the_learned_potentials": {"cell_angstrom": [10.5, 10.5, 29.0], "elements": "Si O Si Si Si O O Si O O Si O O O O O Si O Si O O O O Si O Si Si O O O O Si O O O Si Si Si O O O Si Si Si Si O Si O O O O O O Si O O Si O O O O O O O O O Si O O Si O O Hf Hf O O O O Hf O Hf O O O O O O O Hf O O O O Hf Hf O O O Hf Hf O O Hf Hf O O O Hf O O O O O O O Hf Hf O Hf O O O O O O O O Hf O Hf O Hf Hf O O Hf O Hf O Hf O Hf Hf O O O O O Sm Ga Sm Ga Ga O O O Ga Ga Ga O O O O O", "tags": "00010100000110000111010101100011010000111011011010101100001101001110101121222121112211121121222212212221221122112221221111221112121121122122111111111111111111111111", "positions_angstrom": [[4.517, 4.554, 6.298], [3.075, 4.313, 6.991], [4.161, 9.939, 6.315], [10.42, 5.536, 16.892], [8.043, 7.101, 6.381], [4.153, 0.284, 10.312], [4.951, 3.144, 5.642], [3.866, 0.668, 8.796], [1.1, 3.578, 8.658], [8.564, 9.489, 8.747], [5.426, 1.963, 6.658], [1.056, 2.888, 15.041], [10.093, 8.505, 10.967], [9.339, 2.092, 8.386], [1.422, 2.11, 6.551], [8.844, 5.83, 5.784], [1.598, 0.598, 7.131], [0.454, 5.518, 15.316], [4.973, 3.477, 15.524], [9.371, 0.496, 10.749], [9.036, 8.365, 6.443], [4.222, 7.924, 10.403], [6.899, 2.22, 7.224], [8.226, 2.045, 14.14], [2.257, 0.732, 8.61], [5.057, 6.677, 11.048], [8.872, 9.518, 10.385], [7.51, 6.721, 7.878], [4.508, 1.939, 8.012], [8.569, 0.456, 6.489], [1.329, 7.478, 13.026], [6.324, 8.88, 12.339], [5.689, 4.797, 7.405], [10.237, 4.567, 13.11], [2.621, 10.382, 6.096], [6.006, 6.187, 8.177], [9.541, 4.578, 6.5], [8.461, 1.982, 7.005], [4.815, 9.532, 12.286], [5.739, 5.972, 9.762], [7.471, 9.295, 11.246], [9.264, 9.726, 7.279], [3.789, 5.246, 13.488], [0.888, 4.279, 14.225], [1.624, 3.633, 7.105], [3.816, 4.303, 16.417], [0.91, 8.605, 11.988], [5.227, 0.574, 5.844], [3.771, 6.454, 14.613], [0.638, 4.596, 6.241], [2.283, 4.676, 13.536], [5.017, 7.252, 7.456], [3.886, 9.867, 15.926], [3.79, 9.363, 11.033], [9.304, 4.631, 8.133], [4.519, 5.859, 5.307], [5.155, 7.275, 5.83], [0.322, 10.137, 7.324], [6.749, 1.547, 14.474], [4.816, 4.094, 14.012], [6.736, 7.377, 5.446], [8.824, 3.018, 15.252], [4.384, 8.617, 5.409], [4.37, 9.854, 7.955], [6.16, 7.278, 12.087], [9.632, 3.797, 10.538], [9.825, 3.404, 12.08], [8.979, 3.137, 5.983], [0.475, 4.056, 17.34], [10.008, 3.449, 9.018], [4.151, 5.684, 11.965], [8.439, 2.704, 12.649], [3.762, 2.951, 22.173], [1.878, 6.833, 19.378], [9.005, 1.54, 21.687], [3.764, 1.579, 23.647], [2.015, 4.069, 21.87], [2.086, 9.95, 18.106], [0.263, 2.954, 22.168], [5.676, 7.943, 17.99], [5.746, 0.152, 15.504], [2.572, 4.917, 19.043], [5.51, 1.54, 21.687], [3.76, 6.839, 23.618], [9.181, 7.963, 14.567], [0.333, 8.054, 19.915], [9.006, 8.232, 18.034], [2.017, 9.326, 21.859], [5.69, 6.73, 19.622], [3.929, 0.019, 19.682], [7.262, 4.4, 23.691], [0.317, 1.023, 16.838], [3.759, 4.397, 23.693], [0.266, 8.209, 22.139], [5.51, 5.547, 23.257], [9.011, 4.066, 21.876], [0.548, 9.864, 13.025], [3.768, 9.635, 23.677], [9.015, 0.284, 23.265], [0.023, 9.682, 17.864], [5.51, 4.067, 21.881], [0.264, 4.399, 23.686], [7.265, 8.206, 22.143], [5.511, 1.366, 19.602], [0.262, 6.839, 23.611], [5.508, 6.794, 21.665], [3.758, 2.631, 20.096], [9.078, 6.73, 19.416], [5.52, 9.324, 21.862], [2.015, 6.799, 21.661], [0.206, 0.25, 19.616], [7.25, 2.774, 20.024], [7.26, 1.581, 23.648], [0.267, 9.637, 23.677], [0.264, 1.58, 23.638], [7.307, 9.374, 18.308], [3.766, 8.206, 22.14], [7.26, 6.839, 23.619], [4.782, 6.249, 16.484], [3.728, 7.724, 19.854], [2.522, 2.214, 17.968], [8.761, 2.809, 18.003], [9.006, 6.795, 21.662], [7.269, 9.636, 23.682], [7.307, 8.004, 20.001], [5.486, 2.77, 18.19], [0.347, 2.637, 20.034], [2.014, 5.547, 23.25], [6.394, 6.761, 15.602], [7.26, 2.953, 22.174], [0.186, 5.547, 19.805], [7.146, 4.003, 18.112], [9.012, 5.547, 23.252], [7.387, 5.513, 19.517], [7.21, 0.222, 19.849], [5.517, 0.285, 23.266], [2.018, 1.543, 21.685], [8.936, 1.462, 19.554], [9.015, 9.324, 21.86], [2.018, 0.285, 23.263], [5.602, 0.114, 17.727], [2.137, 1.058, 19.604], [3.976, 9.241, 17.948], [8.911, 5.594, 17.471], [7.235, 9.494, 16.237], [0.541, 2.339, 12.205], [4.492, 1.917, 15.601], [2.192, 9.26, 11.209], [1.78, 7.408, 15.177], [0.952, 4.034, 19.121], [2.32, 1.171, 16.025], [3.803, 3.666, 18.316], [9.96, 9.565, 14.568], [6.607, 9.241, 13.893], [8.779, 0.218, 17.949], [3.249, 7.438, 17.144], [7.485, 8.035, 15.08], [10.174, 0.8, 12.302], [10.015, 2.595, 16.525], [5.141, 5.313, 18.347], [9.194, 0.678, 13.995], [6.335, 4.06, 16.196], [0.797, 6.774, 17.487], [0.77, 9.287, 15.834]]}, "structure_after_r2SCAN": {"cell_angstrom": [10.5, 10.5, 29.0], "elements": "Si O Si Si Si O O Si O O Si O O O O O Si O Si O O O O Si O Si Si O O O O Si O O O Si Si Si O O O Si Si Si Si O Si O O O O O O Si O O Si O O O O O O O O O Si O O Si O O Hf Hf O O O O Hf O Hf O O O O O O O Hf O O O O Hf Hf O O O Hf Hf O O Hf Hf O O O Hf O O O O O O O Hf Hf O Hf O O O O O O O O Hf O Hf O Hf Hf O O Hf O Hf O Hf O Hf Hf O O O O O Sm Ga Sm Ga Ga O O O Ga Ga Ga O O O O O", "tags": "00010100000110000111010101100011010000111011011010101100001101001110101121222121112211121121222212212221221122112221221111221112121121122122111111111111111111111111", "positions_angstrom": [[4.517, 4.554, 6.298], [3.075, 4.313, 6.991], [4.161, 9.939, 6.315], [10.656, 5.742, 16.822], [8.043, 7.101, 6.381], [4.232, 0.332, 10.306], [4.951, 3.144, 5.642], [3.866, 0.668, 8.796], [1.1, 3.578, 8.658], [8.564, 9.489, 8.747], [5.426, 1.963, 6.658], [1.223, 3.059, 14.971], [10.17, 8.588, 10.942], [9.339, 2.092, 8.386], [1.422, 2.11, 6.551], [8.844, 5.83, 5.784], [1.598, 0.598, 7.131], [0.573, 5.69, 15.229], [5.28, 3.655, 15.534], [9.465, 0.566, 10.688], [9.036, 8.365, 6.443], [4.39, 7.991, 10.384], [6.899, 2.22, 7.224], [8.459, 2.19, 14.125], [2.257, 0.732, 8.61], [5.208, 6.745, 11.044], [8.938, 9.587, 10.362], [7.51, 6.721, 7.878], [4.508, 1.939, 8.012], [8.569, 0.456, 6.489], [1.465, 7.564, 12.952], [6.436, 8.958, 12.337], [5.689, 4.797, 7.405], [10.504, 4.707, 12.994], [2.621, 10.382, 6.096], [6.006, 6.187, 8.177], [9.541, 4.578, 6.5], [8.461, 1.982, 7.005], [4.903, 9.567, 12.303], [5.809, 5.971, 9.767], [7.548, 9.416, 11.238], [9.264, 9.726, 7.279], [4.042, 5.4, 13.532], [1.078, 4.465, 14.182], [1.624, 3.633, 7.105], [4.134, 4.511, 16.416], [1.017, 8.674, 11.915], [5.227, 0.574, 5.844], [4.095, 6.643, 14.62], [0.638, 4.596, 6.241], [2.519, 4.896, 13.637], [5.017, 7.252, 7.456], [4.221, 9.95, 15.913], [3.906, 9.404, 11.019], [9.304, 4.631, 8.133], [4.519, 5.859, 5.307], [5.155, 7.275, 5.83], [0.322, 10.137, 7.324], [6.985, 1.675, 14.415], [5.068, 4.237, 14.013], [6.736, 7.377, 5.446], [9.036, 3.143, 15.257], [4.384, 8.617, 5.409], [4.37, 9.854, 7.955], [6.322, 7.356, 12.065], [9.678, 3.873, 10.518], [10.013, 3.518, 12.037], [8.979, 3.137, 5.983], [0.773, 4.294, 17.272], [10.008, 3.449, 9.018], [4.309, 5.786, 11.986], [8.641, 2.866, 12.653], [4.126, 3.206, 22.113], [2.264, 7.071, 19.226], [9.369, 1.795, 21.627], [4.128, 1.833, 23.587], [2.378, 4.323, 21.81], [2.424, 10.198, 18.056], [0.627, 3.209, 22.108], [6.007, 8.138, 17.927], [6.031, 0.3, 15.496], [2.918, 5.156, 18.984], [5.874, 1.795, 21.627], [4.124, 7.093, 23.558], [9.504, 8.162, 14.605], [0.721, 8.299, 19.795], [9.338, 8.449, 17.989], [2.381, 9.58, 21.799], [6.05, 6.956, 19.579], [4.25, 0.274, 19.661], [7.626, 4.654, 23.631], [0.636, 1.297, 16.958], [4.123, 4.651, 23.633], [0.629, 8.463, 22.079], [5.874, 5.801, 23.196], [9.375, 4.32, 21.816], [0.732, 9.976, 12.931], [4.132, 9.889, 23.617], [9.379, 0.539, 23.204], [0.353, 9.9, 17.877], [5.874, 4.321, 21.821], [0.628, 4.654, 23.626], [7.629, 8.46, 22.083], [5.858, 1.585, 19.555], [0.625, 7.093, 23.551], [5.872, 7.048, 21.605], [4.12, 2.888, 20.045], [9.425, 6.955, 19.37], [5.883, 9.578, 21.802], [2.378, 7.053, 21.6], [0.529, 0.479, 19.604], [7.588, 3.023, 19.976], [7.623, 1.835, 23.588], [0.63, 9.891, 23.617], [0.628, 1.834, 23.578], [7.642, 9.596, 18.261], [4.13, 8.461, 22.08], [7.623, 7.094, 23.559], [5.104, 6.46, 16.487], [4.093, 8.0, 19.818], [2.829, 2.473, 17.951], [9.085, 3.047, 17.971], [9.37, 7.05, 21.601], [7.633, 9.89, 23.622], [7.648, 8.248, 19.948], [5.832, 2.972, 18.141], [0.698, 2.888, 19.98], [2.378, 5.801, 23.189], [6.718, 6.93, 15.599], [7.624, 3.207, 22.114], [0.544, 5.794, 19.703], [7.474, 4.242, 18.092], [9.376, 5.801, 23.192], [7.734, 5.752, 19.506], [7.555, 0.457, 19.806], [5.881, 0.539, 23.206], [2.382, 1.797, 21.625], [9.276, 1.7, 19.494], [9.378, 9.578, 21.8], [2.382, 0.539, 23.203], [5.92, 0.303, 17.71], [2.455, 1.309, 19.554], [4.301, 9.443, 17.984], [9.171, 5.81, 17.438], [7.572, 9.699, 16.186], [0.712, 2.43, 12.085], [4.81, 2.092, 15.63], [2.304, 9.277, 11.107], [2.018, 7.593, 15.127], [1.304, 4.264, 19.031], [2.594, 1.291, 15.956], [4.144, 3.873, 18.292], [10.233, 9.783, 14.549], [6.787, 9.338, 13.872], [9.102, 0.428, 17.907], [3.518, 7.589, 17.279], [7.784, 8.214, 15.055], [10.332, 0.897, 12.192], [10.309, 2.812, 16.476], [5.493, 5.514, 18.338], [9.438, 0.842, 13.942], [6.641, 4.277, 16.167], [1.065, 6.985, 17.349], [1.101, 9.62, 15.774]]}, "notes_on_the_results": {"known_limit": "Where our DFT code holds a lanthanide's 4f shell in the core, it uses pslibrary's PAW files with an added f projector. That projector was set by agreement with VASP, so a repeat in VASP isn't wholly independent. "}, "run_times": ["melt and quench of 2 cells with the learned potential PET-MAD, 64 runs (164 atoms): 2,119 to 5,181 s each on 4 vCPUs (AMD EPYC, Intel Xeon).", "r²SCAN relaxation in our DFT code, 128 runs (164 atoms): 123 to 855 s each on 16 vCPUs (AMD EPYC, Intel Xeon).", "HSE06 single point in our DFT code, 4 runs (164 atoms): 440 to 937 s each on 16 vCPUs (AMD EPYC, Intel Xeon)."]}